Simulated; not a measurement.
{"formula": "Mo3Ga", "space_group": "Pm-3n", "property": "relaxed structure and ground state", "method": {"name": "PBEsol", "program": "dft", "in_general": "The crystal is relaxed with density functional theory in a plane-wave PAW code, using PBEsol, a GGA functional, with spin. DFT starts from a learned potential's guess (PET-MAD or PET-OMat) where that lies near the starting structure, and from the starting structure too where the guess goes far. A few collinear magnetic orders are tried wherever a moment survives, and the relaxation keeps the starting symmetry unless such an order lowers it. All this is at 0 K, for perfectly ordered crystals, without zero-point energy, spin–orbit coupling, a Hubbard U or long-range dispersion forces."}, "values": {"volume_Å3_per_atom": 14.81, "density_g_per_cm3": 10.03, "formation_energy_eV_per_atom": -0.195, "band_gap_eV": 0.0, "magnetic_order": "none"}, "structure": {"cell": {"a": 4.911}, "sites": [["Mo", "6c", 0.25, 0, 0.5], ["Ga", "2a", 0, 0, 0]], "relaxed_in": "PBEsol", "starting_structure": "a measured one from the Crystallography Open Database", "before_relaxation": {"space_group": "Pm-3n", "cell": {"a": 4.945}, "sites": [["Mo", "6c", 0.25, 0, 0.5], ["Ga", "2a", 0, 0, 0]]}}, "measured": ["Measured at 300 K: a = 4.945 Å (Routledge et al., Chemistry of Materials, 2021; COD 4003990). The relaxed volume is 2.0% smaller."], "notes_on_the_results": {"notes": ["Relaxed Mo₃Ga: space group Pm-3n, 8 atoms in the primitive cell, 14.81 Å³ per atom, 10.03 g/cm³", "Neighbours: Mo has 10 Mo (2 at 2.46 and 8 at 3.01 Å) and 4 Ga at 2.75 Å. Ga has 12 Mo at 2.75 Å [icosahedron].", "Formation energy: −0.195 eV per atom, from bcc Mo (space group Im-3m) and α-Ga (space group Cmce).", "Magnetism: no moments. No lower state came from starting with parallel spins.", "Band gap (PBEsol): none, so it is a metal. The density of states at the Fermi level, averaged over about 0.1 eV, is 0.45 per eV per atom."]}, "run_times": {"this_calculation": ["PBEsol single point, 5 runs (8 atoms): from 3 s (5×5×5 k-mesh, spin-polarised) to 5 s (686 k-points) on 4 vCPUs (AMD EPYC), summing to 19 s.", "PBEsol relaxation (8 atoms, 500 k-points, 5 steps): 5 s on 4 vCPUs (AMD EPYC).", "PBEsol single point with band energies (8 atoms, 500 k-points, bands at 85 k-points): 6 s on 4 vCPUs (AMD EPYC).", "Together these used 2.0 vCPU-minutes."]}}